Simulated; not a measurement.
{"formula": "LiAlO2", "space_group": "P4_12_12", "property": "relaxed structure and ground state", "method": {"name": "r²SCAN", "program": "VASP 6.6.1", "in_general": "The crystal is relaxed with density functional theory in VASP, a plane-wave PAW code, using r²SCAN, a meta-GGA functional, with spin. DFT starts from a learned potential's guess (PET-MAD or PET-OMat) where that lies near the starting structure, and from the starting structure too where the guess goes far. A few collinear magnetic orders are tried wherever a moment survives, and the relaxation keeps the starting symmetry unless such an order lowers it. All this is at 0 K, for perfectly ordered crystals, without zero-point energy, spin–orbit coupling, a Hubbard U or long-range dispersion forces. VASP gives the energies, forces and stresses, and our own optimiser moves the atoms and the cell, with the stress corrected for the finite cutoff."}, "structure": {"cell": {"a": 5.161, "c": 6.248}, "sites": [["Li", "4a", 0.1863, 0.1863, 0], ["Al", "4a", 0.8244, 0.8244, 0], ["O", "8b", 0.1643, 0.7919, 0.9783]], "relaxed_in": "r²SCAN", "starting_structure": "a measured one from the Crystallography Open Database", "before_relaxation": {"space_group": "P4_12_12", "cell": {"a": 5.159, "c": 6.27}, "sites": [["Li", "4a", 0.1864, 0.1864, 0], ["Al", "4a", 0.8261, 0.8261, 0], ["O", "8b", 0.1631, 0.7903, 0.9774]]}}, "values": {"volume_Å3_per_atom": 10.4, "density_g_per_cm3": 2.63, "formation_energy_eV_per_atom": -2.969, "cohesive_energy_eV_per_atom": 5.67, "band_gap_eV": 5.5, "least_direct_gap_eV": 5.5, "magnetic_order": "none"}, "measured": ["Measured at 345 K: a = 5.159 Å and c = 6.270 Å (Wiedemann et al., Chemistry of Materials, 2016; COD 4002659). The relaxed volume is 0.3% smaller. In the measured cell, the relaxed fractional coordinates put every atom within 0.02 Å of its measured place."], "notes_on_the_results": {"notes": ["Relaxed LiAlO₂: space group P4_12_12, 16 atoms in the primitive cell, 10.40 Å³ per atom, 2.63 g/cm³", "Neighbours: Li has 4 O (2 at 1.94 and 2 at 2.04 Å) [LiO₄, with angles of 84, 111 and 123°]. Al has 4 O (2 at 1.75 and 2 at 1.77 Å) [AlO₄ tetrahedron, angles 101 to 112°]. O has 2 Al at 1.75 and 1.77 Å and 2 Li at 1.94 and 2.04 Å. The shortest Li–Al distance is 2.64 Å, Li–Li 3.09 Å and Al–Al 3.11 Å.", "Formation energy: −2.969 eV per atom, from bcc Li (space group Im-3m), fcc Al (space group Fm-3m) and O₂ molecules.", "Magnetism: no moments survive from a start with parallel spins.", "Band gap (r²SCAN): 5.50 eV, direct, at Γ."]}, "run_times": {"this_calculation": ["VASP, r²SCAN single point, 2 runs (16 atoms): 2.3 min (36 k-points, spin-polarised, light settings) and 2.8 min (108 k-points) on 4 vCPUs (AMD EPYC).", "The learned potential PET-OMat, finite-difference Hessian to precondition DFT's relaxation (16 atoms): 9 s on 4 vCPUs (Intel Xeon).", "VASP, r²SCAN relaxation (16 atoms, 36 k-points, 2 steps): 3.3 min on 4 vCPUs (AMD EPYC).", "VASP, r²SCAN single point with band energies (16 atoms, 64 k-points, bands at 61 k-points): 5.3 min on 4 vCPUs (AMD EPYC).", "Together these used 55 vCPU-minutes."]}}